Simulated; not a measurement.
{"formula": "HfTiSnC", "space_group": "P6_3mc", "property": "plasma frequency and Fermi velocity", "method": {"name": "r²SCAN", "program": "The DFT code and BoltzTraP2 26.3.1", "known_error": "In our tests on 28 metals, its plasma frequencies missed the measured ones by 13% in the median and were mostly too high, most of all in the magnets Fe and FeSn, at 1.7 and 2.6 times the measured."}, "notes": ["BoltzTraP2 interpolated the bands from 5740 irreducible k-points. The sums over the Fermi surface are at 300 K, without spin–orbit coupling. The plasma frequency is Drude's, unscreened. All electrons are taken to have one mean free path λ, which isn't calculated. Correlations that make electrons heavier are left out."], "values": {"plasma_frequency_eV": 4.83, "rms_fermi_velocity_1e5_m_per_s": 6.2, "resistivity_times_mean_free_path_1e-16_ohm_m2": 13.8, "lowest_plasma_frequency_eV": 3.3, "highest_plasma_frequency_eV": 5.44, "resistivity_times_mean_free_path_along_best_axis_1e-16_ohm_m2": 11.0, "resistivity_times_mean_free_path_along_worst_axis_1e-16_ohm_m2": 28.0}, "structure": {"cell": {"a": 3.254, "c": 14.081}, "sites": [["Hf", "2b", "1/3", "2/3", 0], ["Ti", "2b", "1/3", "2/3", 0.3343], ["Sn", "2b", "1/3", "2/3", 0.6726], ["C", "2a", 0, 0, 0.4114]], "relaxed_in": "r²SCAN", "starting_structure": "a calculated one from the Open Quantum Materials Database"}, "ground_state": {"method": "r²SCAN", "program": "dft", "energy_above_hull_meV_per_atom": 19, "magnetic_order": "none"}, "notes_on_the_results": {"notes": ["The plasma frequency is 5.44 eV in the ab plane and 3.30 along c, with a root mean square of 4.83. On their own k-mesh, these sums have 0.38 states per eV and atom at the Fermi level.", "The resistivity times λ is 11.0 × 10⁻¹⁶ Ω m² in the ab plane and 28.0 along c, with a harmonic mean of 13.8."]}, "run_times": {"this_property": ["r²SCAN single point with band energies, 2 runs (8 atoms, 432 k-points): 19 s (bands at 72 k-points) and 34 s (bands at 132 k-points) on 4 vCPUs (AMD EPYC).", "r²SCAN single point with band energies, 11 runs (8 atoms, 432 k-points): from 14 s (bands at 320 k-points) to 48 s (bands at 1,913 k-points) on 16 vCPUs (AMD EPYC), summing to 4.9 min.", "BoltzTraP2, band interpolation and Boltzmann transport, 5 runs (8 atoms, 7 bands): from 8 s (132 irreducible k-points) to 53 s (2,030 irreducible k-points) on 4 vCPUs (AMD EPYC), summing to 1.7 min.", "BoltzTraP2, band interpolation and Boltzmann transport (8 atoms, 7 bands, 5,740 irreducible k-points): 3.7 min on 32 vCPUs (AMD EPYC).", "Together these used 3.4 vCPU-hours."]}}